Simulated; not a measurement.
{"formula": "BaGaSnH", "space_group": "P3m1", "property": "Seebeck coefficient against doping and temperature", "of": {"carriers": "electrons"}, "method": {"name": "Boltzmann equation at a constant relaxation time, on r²SCAN's bands with spin–orbit coupling", "program": "The DFT code and BoltzTraP2 26.3.1", "known_error": "In our tests on 18 doped crystals with gaps under 1 eV in r²SCAN, it missed 76 measured coefficients by 24 μV/K in the median, and nine in ten by under 100."}, "notes": ["BoltzTraP2 interpolated the bands from 236 k-points that symmetry leaves distinct, and misses further points near the edges by about 5 meV.", "Each mass is that of one parabolic band with as many electrons and the same conductivity or Seebeck coefficient. Those are of the electrons alone, and count the undoped crystal's own among them.", "The values without an axis are for grains of all orientations side by side.", "While one sign of carrier conducts, the coefficient depends on how the relaxation time changes with energy, and not on its length. The second set of values has scattering in proportion to the density of states, which in doped crystals missed measurements by more, nearly always falling short, and sometimes had the wrong sign.", "Doping only moves the Fermi level in the static crystal's bands, which is crude at 10²¹ per cm³. Phonon drag and polarons are left out, and whether the crystal can be so doped or so heated isn't calculated.", "The remaining notes are on the crystal's structure and ground state.", "With spin–orbit coupling a gap in r²SCAN is usually too narrow, so it needn't be nearer the real one than the gap without."], "caution": "Some of these results are doubtful; see the notes after them.", "values": {"net_doping_per_cm3": [1e+18, 1e+19, 1e+20, 1e+21], "seebeck_coefficient_microvolt_per_K": {"300 K": [-170, -104, -108, -32], "600 K": [-379, -250, -175, -66], "900 K": [-292, -362, -228, -97]}, "seebeck_coefficient_with_scattering_by_density_of_states_microvolt_per_K": {"300 K": [-105, 9, 66, 2], "600 K": [-227, -66, 47, -9], "900 K": [-218, -149, -4, -8]}, "seebeck_coefficient_by_axis_microvolt_per_K": {"a": {"300 K": [-170, -102, -107, -29], "600 K": [-376, -246, -172, -60], "900 K": [-287, -356, -223, -89]}, "c": {"300 K": [-172, -137, -127, -57], "600 K": [-433, -309, -211, -112], "900 K": [-352, -434, -285, -152]}}, "conductivity_over_relaxation_time_1e18_per_ohm_m_s": {"300 K": [0.5, 3.0, 14, 93], "600 K": [0.27, 2.0, 13, 89], "900 K": [0.33, 1.5, 12, 85]}, "conductivity_over_relaxation_time_by_axis_1e18_per_ohm_m_s": {"a": {"300 K": [0.72, 4.3, 20, 120], "600 K": [0.38, 2.9, 18, 120], "900 K": [0.46, 2.1, 16, 110]}, "c": {"300 K": [0.067, 0.42, 3.1, 29], "600 K": [0.042, 0.36, 3.0, 32], "900 K": [0.072, 0.34, 3.1, 34]}}, "undoped_seebeck_coefficient_microvolt_per_K": {"300 K": -304, "600 K": -188, "900 K": -146}, "undoped_seebeck_coefficient_with_scattering_by_density_of_states_microvolt_per_K": {"300 K": -551, "600 K": -297, "900 K": -178}, "undoped_seebeck_coefficient_by_axis_microvolt_per_K": {"a": {"300 K": -303, "600 K": -189, "900 K": -142}, "c": {"300 K": -326, "600 K": -181, "900 K": -188}}, "undoped_conductivity_over_relaxation_time_1e18_per_ohm_m_s": {"300 K": 0.00019, "600 K": 0.032, "900 K": 0.28}, "undoped_conductivity_over_relaxation_time_by_axis_1e18_per_ohm_m_s": {"a": {"300 K": 0.00027, "600 K": 0.045, "900 K": 0.39}, "c": {"300 K": 2.4e-05, "600 K": 0.0052, "900 K": 0.06}}, "undoped_carriers_of_each_sign_per_cm3": {"300 K": 230000000000000.0, "600 K": 7.7e+16, "900 K": 1.1e+18}, "fermi_level_above_the_conduction_band_bottom_eV": {"300 K": [0.04, 0.15, 0.26, 0.49], "600 K": [-0.05, 0.08, 0.22, 0.48], "900 K": [-0.17, -0.03, 0.17, 0.46]}, "conductivity_mass_in_electron_masses": {"300 K": [0.056, 0.094, 0.2, 0.3], "600 K": [0.11, 0.14, 0.22, 0.32], "900 K": [0.18, 0.19, 0.24, 0.33]}, "seebeck_mass_in_electron_masses": {"300 K": [0.074, 0.17, 0.85, 1.1], "600 K": [0.21, 0.34, 0.83, 1.1], "900 K": [0.53, 0.59, 0.88, 1.2]}, "highest_power_factor_over_relaxation_time_1e10_W_per_m_K2_s": {"300 K": 18, "600 K": 49, "900 K": 85}, "doping_at_that_power_factor_per_cm3": {"300 K": 2e+20, "600 K": 3e+20, "900 K": 5e+20}, "seebeck_coefficient_at_that_power_factor_microvolt_per_K": {"300 K": -90, "600 K": -124, "900 K": -135}, "with_a_coefficient_of_at_least_100_microvolt_per_K": {"highest_power_factor_over_relaxation_time_1e10_W_per_m_K2_s": {"300 K": 17}, "doping_at_that_power_factor_per_cm3": {"300 K": 1e+20}, "seebeck_coefficient_at_that_power_factor_microvolt_per_K": {"300 K": -101}}, "gap_of_these_bands_eV": 0.42}, "structure": {"cell": {"a": 4.561, "c": 5.387}, "sites": [["Ba", "1a", 0, 0, 0], ["Ga", "1b", "1/3", "2/3", 0.4172], ["Sn", "1c", "2/3", "1/3", 0.5419], ["H", "1b", "1/3", "2/3", 0.0985]], "relaxed_in": "r²SCAN", "starting_structure": "a calculated one from the Materials Project"}, "ground_state": {"method": "r²SCAN", "program": "dft", "energy_above_hull_meV_per_atom": 0, "magnetic_order": "none"}, "notes_on_the_results": {"notes": ["The undoped crystal's own electrons and holes change the coefficient by 10 μV/K or more up to 10¹⁸ per cm³ at 900 K, and the second set's often at heavier doping and lower temperature too. Those values hang on the gap, and on giving electrons and holes the same relaxation time. r²SCAN usually makes a gap too narrow. HSE06 gives these bands a gap of 0.69 eV.", "The bands have a gap of 0.42 eV, against a gap of 0.55 eV without spin–orbit coupling.", "Within 0.3 eV of their bottom, the conduction bands have minima at A (one valley), at M (3 valleys, 0.22 eV higher) and at Γ (one valley, 0.22 eV higher). Valleys with a barrier of under 15 meV between them count as one.", "The undoped values hang on the gap, and the coefficient above all on the assumption that electrons and holes have the same relaxation time. At 300 and 600 K they hold only for a perfect crystal, since a real one's defects can outnumber so few carriers.", "The highest power factor is sought among the dopings of 10¹⁷ to 10²¹ per cm³ that give the coefficient the carriers' own sign, and leave the Fermi level within 0.5 eV of the gap. At 300 K its coefficient is under 100 μV/K in size, so the carriers' own conduction of heat would leave a poor thermoelectric.", "The remaining notes are on the crystal's structure and ground state.", "At its size, the gap in r²SCAN is typically 20 to 40% too narrow, by our tests, and can be under half the real one."]}, "run_times": {"this_property": ["r²SCAN+SOC single point with band energies, 2 runs (4 atoms, 243 k-points): 17 s (bands at 55 k-points) and 17 s (bands at 19 k-points) on 4 vCPUs (AMD EPYC).", "r²SCAN+SOC single point with band energies, 2 runs (4 atoms, 243 k-points): 10 s (bands at 85 k-points) and 12 s (bands at 105 k-points) on 16 vCPUs (AMD EPYC).", "BoltzTraP2, band interpolation and Boltzmann transport (4 atoms, 12 bands, 236 irreducible k-points): 37 s on 4 vCPUs (Intel Xeon).", "BoltzTraP2, band interpolation and search for valleys (4 atoms, 12 bands, 236 irreducible k-points): 29 s on 4 vCPUs (Intel Xeon).", "Together these used 13 vCPU-minutes."]}}